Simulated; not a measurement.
{"material": "amorphous Al₆₂Si₃₈ oxide", "family": "amorphous high-κ oxides", "design": {"base": "Al", "second": "Si", "second_percent": 38, "third": null, "third_percent": 0, "fourth": null, "fourth_percent": 0, "nitrogen": 0}, "nominal_atomic_percent": {"Al": 23.05, "O": 62.83, "Si": 14.13}, "method": "One cell of this glass, which learned potentials quenched from the melt and DFT then relaxed. One cell's values scatter about the glass's. Springs kept the hot anions from pairing. So fast a quench leaves more disorder than a real glass has, and the composition may really crystallise or unmix. VASP then calculated the cells in r²SCAN+rVV10 at one k-point, without spin. A cell counts as relaxed if no force is over 0.15 eV/Å. A learned potential proposes how the ions follow a strain or a field, and directions in which it slides are pinned. That can leave one cell's modulus a fifth too high. The moduli are Voigt's averages, an upper bound. Neighbours are counted within 1.32 times the cation's usual distance to its three nearest anions, and their means are over the cations. The mean bond length averages each kind of bond's median. The formation energy is from the elements' crystals and molecules, whose runs had their own cutoff and k-meshes, with no correction. The electrons' responses are plain r²SCAN's. The spectrum is of independent electrons on a finer mesh, with the empty bands raised by HSE06's shift. Tauc's line is fitted where α is 30,000 to 200,000 per cm, and no gap is given where it ends well below the cells' lowest transitions. The index is at 633 nm, from ε∞ in a finite field, with that spectrum's dispersion.", "check_against_measurements": {"summary": "Against measurements on dense films and bulk glasses of oxides and oxynitrides, this method's mean error, and its root-mean-square error in a change, were: density 1% low and 5% (45 cases); Young's modulus 18% low and 21% (29 cases); index 1% high and 3% (34 cases); dielectric constant κ 3% low and 37% (76 cases); Tauc gap 13% low and 23% (31 cases, and 1 with no value). Over amorphous materials of all sorts, they were 1% high and 2% for 50 bond lengths, and 1% high and 13% for 53 coordination numbers. No formation energy or thermal conductivity was compared.", "properties": {"density": {"bar": "met", "least_change_taken_as_resolved": "12%"}, "Young's modulus": {"bar": "missed, with an error in a change of 21% (23% among films), against a bar of 11% and 64% for predicting no change", "least_change_taken_as_resolved": "26%"}, "refractive index": {"bar": "missed, with an error in a change of 4.1% among films, against a bar of 3.5% and 19% for predicting no change", "least_change_taken_as_resolved": "7%"}, "dielectric constant κ": {"bar": "missed, with an error in a change of 37% (45% among films), against a bar of 15% and 90% for predicting no change", "least_change_taken_as_resolved": "57%"}, "Tauc gap": {"bar": "missed, with an error in a change of 23%, against a bar of 9% and 39% for predicting no change", "least_change_taken_as_resolved": "26%"}, "mean bond length": {"bar": "missed, with an error in a change of 2.7% among films, against a bar of 2% and 22% for predicting no change", "least_change_taken_as_resolved": "4%"}, "mean coordination number": {"bar": "missed, with an error in a change of 13% (15% among films), against a bar of 10% and 69% for predicting no change", "least_change_taken_as_resolved": "17%"}}}, "atoms_in_the_cell": {"Al": 24, "O": 64, "Si": 14}, "density_g_per_cm3": 2.59, "youngs_modulus_gpa": 73.621, "mean_coordination": 4.105, "mean_bond_length_angstrom": 1.731, "formation_energy_ev_per_atom": -3.059, "bulk_modulus_gpa": 52.279, "shear_modulus_gpa": 29.092, "failures": [], "structure_from_the_learned_potential": {"cubic_cell_side_angstrom": 10.999, "positions_angstrom": {"Al": [[2.066, 8.847, 3.44], [4.263, 10.888, 3.349], [0.903, 0.355, 10.91], [0.763, 3.579, 8.842], [10.312, 7.393, 3.346], [6.09, 2.254, 2.485], [6.187, 9.343, 1.233], [6.023, 6.089, 1.529], [8.302, 9.361, 6.789], [7.483, 8.61, 3.995], [7.765, 3.073, 6.074], [4.062, 7.846, 2.042], [3.118, 1.369, 9.316], [9.225, 9.686, 1.311], [2.303, 10.585, 7.889], [6.761, 4.65, 4.154], [4.034, 4.821, 3.369], [0.699, 8.326, 0.724], [4.894, 4.808, 6.485], [9.027, 7.094, 6.088], [0.343, 9.374, 5.763], [9.802, 4.04, 3.653], [10.245, 3.441, 0.452], [0.424, 5.101, 6.721]], "O": [[2.791, 7.298, 8.53], [9.915, 8.641, 6.337], [0.227, 10.999, 5.12], [0.811, 1.376, 2.953], [6.539, 10.615, 8.767], [7.048, 1.513, 5.997], [8.894, 2.938, 7.352], [3.427, 7.873, 3.908], [4.38, 1.73, 10.442], [2.842, 1.374, 7.509], [8.917, 10.089, 8.209], [2.35, 4.551, 3.376], [5.595, 7.71, 1.038], [1.476, 5.814, 5.534], [0.154, 3.733, 4.72], [10.792, 5.661, 3.321], [2.238, 1.839, 5.072], [2.159, 2.992, 9.738], [7.053, 5.761, 2.896], [1.09, 3.323, 7.116], [6.837, 2.722, 1.039], [4.523, 1.314, 2.222], [2.8, 5.444, 10.425], [5.148, 8.356, 8.898], [8.847, 7.478, 4.281], [2.401, 0.712, 0.757], [4.566, 5.755, 4.923], [8.591, 1.216, 9.553], [4.262, 7.957, 6.436], [3.824, 10.593, 8.827], [6.271, 5.135, 0.153], [0.933, 5.362, 8.515], [9.554, 0.094, 2.326], [6.496, 4.343, 5.943], [2.494, 10.573, 3.748], [1.712, 9.497, 6.781], [4.716, 9.545, 2.372], [7.569, 7.785, 6.694], [8.82, 4.397, 0.513], [3.655, 3.62, 6.423], [0.909, 7.305, 10.375], [4.871, 5.846, 7.835], [5.342, 10.125, 10.949], [8.297, 3.748, 4.449], [9.829, 5.652, 6.478], [6.973, 1.096, 3.405], [7.623, 10.068, 5.162], [0.066, 9.916, 0.358], [10.21, 3.215, 9.534], [10.794, 1.626, 0.531], [7.645, 9.189, 2.297], [8.176, 9.944, 10.871], [0.775, 4.27, 0.503], [5.411, 3.654, 3.423], [7.482, 3.513, 9.504], [10.222, 8.123, 1.767], [1.487, 0.397, 9.272], [3.242, 3.293, 1.139], [5.12, 0.026, 4.828], [0.576, 8.397, 4.195], [5.939, 7.922, 4.288], [9.873, 2.921, 2.309], [4.314, 6.043, 2.175], [2.212, 8.314, 1.748]], "Si": [[2.296, 4.052, 0.074], [1.362, 0.73, 4.303], [3.655, 1.702, 0.87], [7.322, 3.946, 0.084], [2.471, 2.578, 6.484], [8.728, 2.689, 8.913], [10.426, 1.385, 2.135], [4.603, 7.441, 4.964], [5.212, 9.91, 9.385], [8.058, 10.69, 9.41], [6.685, 0.458, 4.865], [4.327, 7.34, 7.957], [1.856, 6.407, 9.48], [1.093, 4.969, 4.22]]}}, "structure_relaxed_by_dft": {"cubic_cell_side_angstrom": 10.98, "positions_angstrom": {"Al": [[2.055, 8.825, 3.438], [4.249, 10.871, 3.35], [0.889, 0.355, 10.872], [0.769, 3.571, 8.829], [10.281, 7.376, 3.342], [6.078, 2.241, 2.483], [6.175, 9.335, 1.239], [6.011, 6.075, 1.513], [8.277, 9.339, 6.781], [7.47, 8.597, 3.988], [7.762, 3.07, 6.067], [4.059, 7.832, 2.041], [3.11, 1.362, 9.312], [9.206, 9.668, 1.31], [2.304, 10.573, 7.86], [6.76, 4.64, 4.143], [4.034, 4.81, 3.369], [0.687, 8.311, 0.722], [4.897, 4.802, 6.48], [8.993, 7.071, 6.09], [0.329, 9.364, 5.75], [9.79, 4.029, 3.649], [10.226, 3.44, 0.451], [0.423, 5.091, 6.713]], "O": [[2.794, 7.3, 8.521], [9.888, 8.62, 6.326], [0.208, 0.012, 5.106], [0.82, 1.385, 2.934], [6.522, 10.627, 8.762], [7.029, 1.515, 6.009], [8.91, 2.914, 7.33], [3.413, 7.856, 3.906], [4.394, 1.736, 10.414], [2.848, 1.377, 7.5], [8.895, 10.06, 8.201], [2.352, 4.54, 3.364], [5.596, 7.7, 1.033], [1.477, 5.805, 5.528], [0.16, 3.715, 4.712], [10.772, 5.649, 3.316], [2.242, 1.835, 5.057], [2.162, 2.986, 9.728], [7.047, 5.742, 2.876], [1.097, 3.319, 7.102], [6.811, 2.694, 1.023], [4.512, 1.306, 2.224], [2.801, 5.443, 10.408], [5.156, 8.351, 8.896], [8.82, 7.455, 4.279], [2.399, 0.721, 0.718], [4.567, 5.744, 4.916], [8.601, 1.213, 9.548], [4.27, 7.948, 6.433], [3.809, 10.573, 8.819], [6.229, 5.106, 0.141], [0.943, 5.35, 8.498], [9.542, 0.091, 2.329], [6.495, 4.338, 5.932], [2.483, 10.551, 3.736], [1.719, 9.486, 6.74], [4.707, 9.528, 2.378], [7.536, 7.768, 6.689], [8.788, 4.378, 0.498], [3.658, 3.618, 6.393], [0.894, 7.3, 10.349], [4.87, 5.834, 7.835], [5.325, 10.125, 10.945], [8.286, 3.732, 4.442], [9.807, 5.63, 6.463], [6.96, 1.09, 3.41], [7.602, 10.048, 5.163], [0.053, 9.902, 0.362], [10.199, 3.216, 9.523], [10.776, 1.627, 0.52], [7.631, 9.182, 2.301], [8.151, 9.926, 10.86], [0.778, 4.262, 0.516], [5.407, 3.644, 3.42], [7.46, 3.493, 9.465], [10.19, 8.101, 1.76], [1.468, 0.391, 9.236], [3.258, 3.292, 1.142], [5.098, 0.032, 4.835], [0.555, 8.386, 4.182], [5.927, 7.914, 4.27], [9.849, 2.921, 2.299], [4.31, 6.033, 2.176], [2.2, 8.294, 1.744]], "Si": [[2.301, 4.051, 0.085], [1.358, 0.731, 4.288], [3.665, 1.701, 0.862], [7.29, 3.924, 0.067], [2.477, 2.575, 6.469], [8.727, 2.681, 8.893], [10.409, 1.386, 2.125], [4.596, 7.43, 4.958], [5.202, 9.906, 9.379], [8.044, 10.676, 9.402], [6.667, 0.459, 4.875], [4.335, 7.332, 7.954], [1.853, 6.404, 9.461], [1.096, 4.956, 4.213]]}}, "run_times": ["melt and quench on the learned potential PET-MAD-S 1.6, 3 runs (97 atoms): 4,345 to 4,483 s each on 4 vCPUs (Intel Xeon).", "r²SCAN+rVV10 relaxation in VASP, 6 runs (97 to 102 atoms): 264 to 359 s each on 16 vCPUs (AMD EPYC, Intel Xeon).", "r²SCAN response to a field in VASP, 4 runs (97 to 102 atoms): 724 to 1,826 s each on 16 vCPUs (AMD EPYC, Intel Xeon).", "r²SCAN response to a field in VASP (again, by damped steps, as the Born charges had missed their sum rule) (97 atoms): 860 s on 16 vCPUs (AMD EPYC).", "r²SCAN+rVV10 force constants in VASP, 4 runs (97 to 102 atoms): 426 to 778 s each on 16 vCPUs (AMD EPYC).", "r²SCAN+rVV10 elastic constants in VASP, 6 runs (97 to 102 atoms): 532 to 1,011 s each on 16 vCPUs (AMD EPYC, Intel Xeon).", "HSE06 levels in VASP, 4 runs (97 to 102 atoms): 115 to 125 s each on 16 vCPUs (AMD EPYC, Intel Xeon).", "r²SCAN optical spectrum in VASP, 4 runs (97 to 102 atoms): 314 to 638 s each on 16 vCPUs (AMD EPYC, Intel Xeon).", "melt and quench on the learned potential PET-MAD-S 1.6 (with VASP's single points, to correct its pressure), 3 runs (102 atoms): 2,758 to 7,194 s each on 4 vCPUs (AMD EPYC, Intel Xeon)."]}